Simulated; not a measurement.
{"formula": "Sc3Pt7Si4", "space_group": "C2/m", "property": "Bader charges", "method": {"name": "r²SCAN, with Bader's analysis of the density", "program": "our DFT code", "known_error": "In our tests on over 100 crystals, our DFT code's and VASP's mean charges of an element differed by 0.01 e in the median, and by about 0.3 e at most, in perchlorates, where our DFT code's match a calculation with all the electrons."}, "notes": ["Sites are numbered by element in the order of the structure's list, and are given only where an element's atoms differ by 0.05 e or more.", "A Bader charge is not an oxidation state: in a salt it's usually smaller, and in an alloy it also counts how the atoms share the space.", "Our own script averages the atoms' charges, and gives any maximum of the density on a bond between two like atoms of a non-metal or metalloid to those atoms.", "Electrons between the atoms, as in an electride, count as an atom's unless the density has a maximum there.", "The values leave out spin–orbit coupling."], "values": {"mean_charges_e": {"Sc": 1.69, "Pt": -1.29, "Si": 0.99}, "charges_of_unlike_sites_e": {"Pt1": -1.08, "Pt2": -1.25, "Pt3": -1.52, "Pt4": -1.2, "Si1": 0.82, "Si2": 1.16}, "mean_basin_volumes_Å3": {"Sc": 10.5, "Pt": 21.1, "Si": 10.8}}, "structure": {"cell": {"a": 15.019, "b": 3.904, "c": 9.152, "beta": 124.03}, "sites": [["Sc", "2a", 0, 0, 0], ["Sc", "4i", 0.329, 0, 0.3335], ["Pt", "2c", 0, 0, 0.5], ["Pt", "4i", 0.1689, 0, 0.4225], ["Pt", "4i", 0.3048, 0, 0.9579], ["Pt", "4i", 0.4917, 0, 0.7323], ["Si", "4i", 0.112, 0, 0.8255], ["Si", "4i", 0.3309, 0, 0.731]], "relaxed_in": "r²SCAN", "starting_structure": "a calculated one from the Alexandria database"}, "ground_state": {"method": "r²SCAN", "program": "our DFT code", "energy_above_hull_meV_per_atom": 27, "magnetic_order": "none"}, "run_times": {"this_property": ["Our DFT code, r²SCAN single point with Bader charges (14 atoms, 432 k-points): 27 s on 16 vCPUs (AMD EPYC)."]}}